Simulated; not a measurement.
{"formula": "Cd3(TeO3)2Br2", "space_group": "C2/m", "property": "band gap", "method": {"name": "HSE06, without phonons or spin–orbit coupling, but for the values that name the coupling", "program": "dft", "known_error": "In our tests on 31 oxides and halides of Zn, Cd, Ga, In, Ge, Sn or Sb, HSE06's gap was nearly always narrower than the measured one, by 0.55 eV on average."}, "notes": ["HSE06's band edges were sought on its k-mesh, at points where the ground state's bands lie at or near their edges, and where its own levels pointed to a narrower gap. So a place that symmetry doesn't fix is usually taken from those bands, and is only rough.", "The change that spin–orbit coupling makes to the gap is from HSE06 made self-consistent with it.", "Coordinates of k are in the reciprocal axes of the conventional cell."], "caution": "The crystal's structure or ground state is in some doubt; see the notes after the results.", "values": {"band_gap_eV": 3.77, "gap_type": "indirect", "valence_top_at": "near k = (0, 0.4, 0)", "conduction_bottom_at": "near k = (0.17, 0, −0.17)", "least_direct_gap_eV": 3.92, "least_direct_gap_at": "near k = (0, 0.33, 0)", "band_gap_with_spin_orbit_eV": 3.74, "least_direct_gap_with_spin_orbit_eV": 3.9}, "structure": {"cell": {"a": 10.221, "b": 6.911, "c": 7.934, "beta": 117.24}, "sites": [["Cd", "2a", 0, 0, 0], ["Cd", "4i", 0.4659, 0, 0.2067], ["Te", "4i", 0.1499, 0, 0.7241], ["Br", "4i", 0.2909, 0, 0.3897], ["O", "4i", 0.3515, 0, 0.8793], ["O", "8j", 0.085, 0.1871, 0.8412]], "relaxed_in": "r²SCAN+rVV10", "starting_structure": "a calculated one from the Open Quantum Materials Database"}, "ground_state": {"method": "r²SCAN+rVV10", "program": "dft", "energy_above_hull_meV_per_atom": 44, "band_gap_eV": 2.94, "band_gap_with_spin_orbit_eV": 2.92, "magnetic_order": "none"}, "notes_on_the_results": {"notes": ["The remaining notes are on the crystal's structure and ground state.", "The crystal's strongest bonds, judged by their lengths, formed layers before its relaxation, and now form a three-dimensional network."]}, "run_times": {"this_property": ["HSE06 single point with band energies, 2 runs (13 atoms): 13 s (18 k-points, bands at 3 k-points) and 26 s (45 k-points, bands at 7 k-points) on 16 vCPUs (Intel Xeon).", "HSE06+SOC single point with band energies (13 atoms, 18 k-points, bands at 3 k-points): 2.5 min on 16 vCPUs (Intel Xeon).", "Together these used 50 vCPU-minutes."]}}